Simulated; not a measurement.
{"formula": "C14H18N4O2", "space_group": "P-1", "property": "Bader charges", "method": {"name": "r²SCAN+rVV10, with Bader's analysis of the density", "program": "our DFT code", "known_error": "In our tests on over 100 crystals, our DFT code's and VASP's mean charges of an element differed by 0.01 e in the median, and by about 0.3 e at most, in perchlorates, where our DFT code's match a calculation with all the electrons."}, "notes": ["Sites are numbered by element in the order of the structure's list, and are given only where an element's atoms differ by 0.05 e or more.", "A Bader charge is not an oxidation state: in a salt it's usually smaller, and in an alloy it also counts how the atoms share the space.", "Our own script averages the atoms' charges, and gives any maximum of the density on a bond between two like atoms of a non-metal or metalloid to those atoms."], "caution": "The crystal's structure or ground state is in some doubt; see the notes after the results.", "values": {"mean_charges_e": {"C": 0.27, "H": 0.04, "O": -0.51, "N": -0.84}, "charges_of_unlike_sites_e": {"C1": 0.01, "C2": 0.35, "C3": 0.0, "C4": 0.4, "C5": 0.37, "C6": 0.35, "C7": 0.37, "C8": 1.09, "C9": 0.24, "C10": 0.02, "C11": 0.46, "C12": 0.02, "C13": 0.02, "C14": 0.02, "H1": 0.03, "H2": 0.1, "H3": -0.03, "H4": -0.02, "H5": 0.02, "H6": 0.07, "H7": 0.11, "H8": 0.01, "H9": -0.01, "H10": 0.16, "H11": 0.02, "H12": -0.01, "H13": 0.08, "H14": 0.0, "H15": 0.01, "H16": 0.13, "H17": 0.0, "H18": 0.0, "N1": -1.34, "N2": -1.1, "N3": 0.33, "N4": -1.26}, "mean_basin_volumes_Å3": {"C": 8.8, "H": 6.8, "O": 17.1, "N": 11.4}}, "structure": {"cell": {"a": 6.123, "b": 9.952, "c": 11.974, "alpha": 107.28, "beta": 102.05, "gamma": 100.8}, "sites": [["C", "2i", 0.0585, 0.4347, 0.3269], ["C", "2i", 0.0221, 0.1055, 0.8642], ["C", "2i", 0.0275, 0.7019, 0.669], ["C", "2i", 0.0744, 0.4661, 0.65], ["C", "2i", 0.1433, 0.7216, 0.2044], ["C", "2i", 0.1592, 0.7659, 0.3395], ["C", "2i", 0.1541, 0.3598, 0.9876], ["C", "2i", 0.2271, 0.2805, 0.617], ["C", "2i", 0.2411, 0.7358, 0.6439], ["C", "2i", 0.2449, 0.0774, 0.9248], ["C", "2i", 0.2915, 0.5021, 0.6269], ["C", "2i", 0.3553, 0.1883, 0.0537], ["C", "2i", 0.3842, 0.3425, 0.0505], ["C", "2i", 0.3778, 0.6393, 0.6232], ["H", "2i", 0.0498, 0.9699, 0.2297], ["H", "2i", 0.0683, 0.2166, 0.3166], ["H", "2i", 0.0305, 0.3471, 0.0422], ["H", "2i", 0.1093, 0.9143, 0.0871], ["H", "2i", 0.1349, 0.6055, 0.1698], ["H", "2i", 0.1584, 0.8797, 0.3777], ["H", "2i", 0.2254, 0.4656, 0.3111], ["H", "2i", 0.1758, 0.469, 0.9824], ["H", "2i", 0.2071, 0.9658, 0.9256], ["H", "2i", 0.2397, 0.1708, 0.6074], ["H", "2i", 0.3046, 0.7814, 0.194], ["H", "2i", 0.2437, 0.1715, 0.1119], ["H", "2i", 0.3185, 0.7509, 0.3891], ["H", "2i", 0.3662, 0.0853, 0.8699], ["H", "2i", 0.4528, 0.4246, 0.1422], ["H", "2i", 0.4643, 0.3314, 0.4012], ["H", "2i", 0.5076, 0.363, -0.0009], ["H", "2i", 0.522, 0.1731, 0.0943], ["O", "2i", 0.1809, 0.9507, 0.6255], ["O", "2i", 0.4759, 0.0813, 0.3643], ["N", "2i", 0.0369, 0.3228, 0.641], ["N", "2i", 0.0624, 0.2546, 0.864], ["N", "2i", 0.3211, 0.8775, 0.635], ["N", "2i", 0.3829, 0.3832, 0.6071]], "relaxed_in": "r²SCAN+rVV10", "starting_structure": "a measured one from the Crystallography Open Database"}, "ground_state": {"method": "r²SCAN+rVV10", "program": "our DFT code", "energy_above_hull_meV_per_atom": 245, "magnetic_order": "none"}, "notes_on_the_results": {"notes": ["The remaining notes are on the crystal's structure and ground state.", "Its volume ends 8% smaller than in the measured structure from which it began. The calculation leaves out thermal and zero-point expansion.", "In our tests on crystals of molecules, so narrow a gap in r²SCAN+rVV10 was typically 25 to 40% narrower than HSE06's, which may itself be too narrow."]}, "run_times": {"this_property": ["Our DFT code, r²SCAN+rVV10 single point with Bader charges (76 atoms, 72 k-points): 41 s on 16 vCPUs (AMD EPYC)."]}}